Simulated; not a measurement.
{"formula": "SnTaSe4", "space_group": "C2/m", "property": "relaxed structure and formation energy", "method": {"name": "r²SCAN+rVV10", "program": "dft", "known_error": "On layered crystals in our tests, it missed measured formation enthalpies by 0.08 eV per atom and volumes by 1.9% on average. Its competing phases and elements may have used any of our builds. Put on one zero, their energies agreed within 0.13 meV per atom in nine of ten, but about one magnetic run in fifty ended in another state."}, "notes": ["A learned potential took the relaxation's first steps, and DFT finished it. No distortion of lower symmetry was looked for, except any that an order of spins or orbitals brings, so the crystal may be unstable against one.", "The values with spin–orbit coupling rest on a further run, with no atom moved. All the others leave it out.", "The hull is built from a list of measured and predicted phases of these elements, in the same method. Most of those were relaxed by a learned potential and then loosely by DFT, which in a few left the potential's cell as it was.", "In our tests the cohesive energies of 22 transition metals missed by 0.4 eV per atom on average, and a compound carries its elements' errors in proportion.", "The states at the Fermi level are averaged over about 0.1 eV.", "A label such as Se1 counts that element's sites, in the structure's order.", "The formation energy is relative to grey Sn, bcc Ta and trigonal Se.", "Our list of phases has no other structure of this formula, so none was compared."], "values": {"formation_energy_eV_per_atom": -0.648, "energy_above_hull_meV_per_atom": 43, "cohesive_energy_eV_per_atom": 4.42, "band_gap_eV": 0.0, "states_at_fermi_level_per_eV_per_atom": 0.43, "unenhanced_sommerfeld_coefficient_mJ_per_K2_per_mol_of_atoms": 1.01, "density_g_per_cm3": 6.8, "volume_Å3_per_atom": 25.04, "magnetic_order": "none", "formation_energy_with_spin_orbit_eV_per_atom": -0.645, "band_gap_with_spin_orbit_eV": 0.0, "states_at_fermi_level_with_spin_orbit_per_eV_per_atom": 0.43, "dimensions_of_bonding": 2, "is_polar": false, "nearest_neighbours_Å": {"Ta–Se": 2.58, "Sn–Se": 2.73}, "neighbours": {"Sn": "6 Se (4 at 2.73 and 2 at 2.78 Å) [SnSe₆ octahedron, angles 85 to 95°]", "Ta": "6 Se (2 at 2.58 and 4 at 2.61 Å) [TaSe₆ octahedron]", "Se1": "2 Ta at 2.61 Å and 1 Sn at 2.78 Å", "Se2": "1 Ta at 2.58 Å and 2 Sn at 2.73 Å"}, "shortest_distances_of_other_pairs_Å": {"Sn–Sn": 3.68, "Ta–Ta": 3.68, "Sn–Ta": 3.85}, "lowest_mixture_of_other_formulas": [{"formula": "SnSe2", "space_group": "P-3m1", "share_of_atoms": 0.5, "formation_energy_eV_per_atom": -0.443, "structure_is_from": "the Materials Project"}, {"formula": "TaSe2", "space_group": "P6_3/mmc", "share_of_atoms": 0.5, "formation_energy_eV_per_atom": -0.938, "structure_is_from": "the Materials Project"}], "energy_above_that_mixture_meV_per_atom": 43}, "structure": {"cell": {"a": 13.908, "b": 3.677, "c": 6.754, "beta": 119.54}, "sites": [["Sn", "2a", 0, 0, 0], ["Ta", "2d", 0, 0.5, 0.5], ["Se", "4i", 0.126, 0, 0.472], ["Se", "4i", 0.3728, 0, 0.065]], "relaxed_in": "r²SCAN+rVV10", "before_relaxation": {"source": "a calculated one from the Alexandria database", "space_group": "C2/m", "cell": {"a": 14.718, "b": 3.699, "c": 6.839, "beta": 117.54}, "sites": [["Sn", "2a", 0, 0, 0], ["Ta", "2d", 0, 0.5, 0.5], ["Se", "4i", 0.1181, 0, 0.4637], ["Se", "4i", 0.3804, 0, 0.077]]}}, "notes_on_the_results": {"notes": ["Through its 6 Se, Sn shares edges with 2 Sn and 4 Ta. Through its 6 Se, Ta shares edges with 4 Sn and 2 Ta.", "The strongest bonds, judged by their lengths, form layers, and the shortest contact between those is Se–Se at 3.59 Å.", "Weak moments appear on a coarse mesh of k-points, but not on the finest."]}, "run_times": {"relaxation_and_ground_state": ["The learned potential PET-MAD, first guess at the structure, which DFT may not use (6 atoms): 13 s on 4 vCPUs (Intel Xeon).", "r²SCAN+rVV10 single point, 2 runs (6 atoms): 11 s (60 k-points, spin-polarised) and 11 s (240 k-points, light settings) on 4 vCPUs (AMD EPYC).", "r²SCAN+rVV10 single point, 12 runs (spin-polarised, light settings): from 7 s (6 atoms, 240 k-points) to 14 s (12 atoms, 120 k-points) on 16 vCPUs (AMD EPYC), summing to 1.8 min.", "r²SCAN+rVV10 relaxation, 5 runs (6 atoms): from 10 s (240 k-points, spin-polarised, 2 steps) to 45 s (648 k-points, spin-polarised, 7 steps) on 16 vCPUs (AMD EPYC), summing to 2.5 min.", "r²SCAN+rVV10 single point with band energies (6 atoms, 288 k-points, bands at 433 k-points): 10 s on 16 vCPUs (AMD EPYC).", "r²SCAN+rVV10 single point with density of states (6 atoms, 135 k-points, 1,080-point k-mesh for the density of states): 6 s on 16 vCPUs (AMD EPYC).", "r²SCAN+rVV10+SOC single point with density of states (6 atoms, 135 k-points, 1,080-point k-mesh for the density of states): 23 s on 16 vCPUs (AMD EPYC).", "Together these used 82 vCPU-minutes."]}}